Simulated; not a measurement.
{"formula": "LiGa", "space_group": "Fd-3m", "property": "plasma frequency and Fermi velocity", "method": {"name": "r²SCAN", "program": "The DFT code and BoltzTraP2 26.3.1", "known_error": "In our tests on 28 metals, its plasma frequencies missed the measured ones by 13% in the median and were mostly too high, most of all in the magnets Fe and FeSn, at 1.7 and 2.6 times the measured."}, "notes": ["BoltzTraP2 interpolated the bands from 286 irreducible k-points. The sums over the Fermi surface are at 300 K, without spin–orbit coupling. The plasma frequency is Drude's, unscreened. All electrons are taken to have one mean free path λ, which isn't calculated. Correlations that make electrons heavier are left out."], "structure": {"origin_choice": 2, "cell": {"a": 6.171}, "sites": [["Li", "8a", 0.125, 0.125, 0.125], ["Ga", "8b", 0.375, 0.375, 0.375]], "relaxed_in": "r²SCAN", "starting_structure": "a measured one from the Crystallography Open Database"}, "values": {"plasma_frequency_eV": 2.15, "rms_fermi_velocity_1e5_m_per_s": 5.15, "resistivity_times_mean_free_path_1e-16_ohm_m2": 76.3}, "ground_state": {"method": "r²SCAN", "program": "dft", "energy_above_hull_meV_per_atom": 11, "magnetic_order": "none"}, "run_times": {"this_property": ["r²SCAN single point with band energies, 5 runs (4 atoms, 9×9×9 k-mesh): from 3 s (bands at 286 k-points) to 7 s (bands at 320 k-points) on 4 vCPUs (AMD EPYC), summing to 25 s.", "BoltzTraP2, band interpolation and Boltzmann transport, 3 runs (4 atoms, 5 bands): from 6 s (120 irreducible k-points) to 9 s (286 irreducible k-points) on 4 vCPUs (AMD EPYC), summing to 22 s.", "Together these used 3.1 vCPU-minutes."]}}